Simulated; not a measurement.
{"material": "amorphous Mg₀.₆Hf₀.₄O₁.₄ on InGaAs₂", "family": "amorphous insulators on silicon, germanium and other cubic channels", "design": {"channel": "InGaAs2", "host": "Mg", "guest": "Hf", "share": 0.4, "nitrogen": 0}, "what": "one periodic stack of amorphous Mg₀.₆Hf₀.₄O₁.₄ and InGaAs₂(001), with two interfaces", "formula": "Ga24Hf26In24Mg39As40O103", "method": "A stack is periodic, with two abrupt interfaces on InGaAs₂(001), and has no native oxide, interlayer, hydrogen or fixed charge. Both of the channel's faces end in Ga and In. The insulator has just enough extra anions to take the electrons of the faces' cut bonds. The channel is an unstrained, ordered cell of eight atoms, and not a random alloy. The insulator was melted and quenched between the faces by the learned potential PET-MAD, with every mass set to 25 u, under restraints that keep the channel whole, its back bonds free of anions, the anions apart and the film unpolarised. Then r²SCAN relaxed it for up to about eight steps at one k-point, with the channel's inner planes held, and lined up the two sides by the potentials at their atoms. The insulator's edges are medians over 6 cells of the glass alone, which PET-MAD quenched and r²SCAN relaxed. They are from PBE0 with 1/ε∞ of exact exchange, in one snapshot of PET-MAD's zero-point and 300 K vibrations. The channel's edges are HSE06's at r²SCAN's lattice, with the valence edge raised as spin–orbit coupling raises r²SCAN's. The code is our DFT code, but for the channel's lattice and spin–orbit shift and the glass's ε∞, which are VASP's.", "check_against_measurements": {"summary": "This method failed its check, against internal photoemission from one group on 12 channels and photoemission from seven groups on silicon. Between channels, a change in the insulator's conduction edge over the channel's valence edge was 0.68 eV off (root mean square), where 0.5 was allowed and predicting no change gives 0.70. A change of insulator was 0.69 eV off for electrons, against 0.64, and 0.87 for holes, against 0.92. Without silica, both were about twice as far off as predicting no change. Against internal photoemission, the conduction edges of insulators other than silica lay 0.5 eV too low on silicon, on average, and 0.5 eV too high on germanium. Barriers for holes were 0.7 eV too high on average, and Al₂O₃'s and HfO₂'s on silicon 0.9 to 2.3 eV too high. Nine of the alloy channels weren't compared, SiGe among them. The channel's gap, which the barrier for electrons subtracts, is unchecked, as are the density, the permittivity and the bonds.", "properties": {}}, "caveats": ["The potential feels no long-range field, and it sets where the ions near the interface end up, and so the interface's dipole. Melting eight pairs again in r²SCAN moved their mean barriers by up to 0.7 eV, and the standard errors leave that out.", "A stack has a gap if r²SCAN gives it over 0.3 eV at its one k-point. The others are averaged in, and the mean is unsound if they are the majority.", "By our own rule, a cell is partly crystallised if its cations' strongest Bragg peak is over half a perfect crystal's. Glassy ones have 0.15 to 0.4 of it, and some lie between.", "The hybrid's gaps of these glasses can miss those of real films by about 2 eV either way. Silica's is 9.9 eV against a measured 8.9 (Afanas'ev and Stesmans, 2000)."], "this_stack": {"electron_barrier_ev": 3.123, "hole_barrier_ev": 2.571, "r2scan_gap_at_one_k_point_ev": 1.489}, "mean_of_all_stacks": {"electron_barrier_ev": 2.849, "hole_barrier_ev": 2.843, "percent_with_a_gap": 100.0}, "partly_crystallised": false, "strongest_bragg_peak_of_the_cations": 0.179, "mean_atom_of_the_channel_faces": {"bonds_to_insulator_anions": 2.125, "bonds_to_insulator_cations": 0.375, "bonds_along_the_face": 0.0, "share_with_under_four_bonds": 0.0}, "largest_force_left_ev_angstrom": 0.05, "quench_ps": 13.8, "structure_from_learned_potential": {"lattice_angstrom": [[11.782, 0.0, 0.0], [0.0, 11.782, 0.0], [0.0, 0.0, 32.456]], "sites_fractional": [["Ga", 0.9659, 0.9758, 0.4513], ["In", 0.2548, 0.27, 0.451], ["Ga", 0.0005, 0.4959, 0.4456], ["In", 0.1982, 0.6986, 0.4544], ["Ga", 0.5112, 0.0209, 0.4517], ["In", 0.7233, 0.2545, 0.4699], ["Ga", 0.4689, 0.4833, 0.4528], ["In", 0.7546, 0.7597, 0.4557], ["As", 0.1047, 0.3626, 0.4022], ["As", 0.3837, 0.1328, 0.4073], ["As", 0.1048, 0.8636, 0.4106], ["As", 0.372, 0.6238, 0.4096], ["As", 0.6105, 0.3718, 0.4128], ["As", 0.8698, 0.1324, 0.4121], ["As", 0.6054, 0.8689, 0.4111], ["As", 0.8818, 0.6302, 0.4073], ["Ga", 0.9873, 0.236, 0.3615], ["In", 0.2454, 0.9954, 0.3649], ["Ga", 0.998, 0.7489, 0.3608], ["In", 0.2459, 0.496, 0.3619], ["Ga", 0.501, 0.2516, 0.3621], ["In", 0.7475, 0.9989, 0.3651], ["Ga", 0.493, 0.746, 0.3636], ["In", 0.7464, 0.4962, 0.3642], ["As", 0.1151, 0.125, 0.3176], ["As", 0.385, 0.375, 0.3176], ["As", 0.1151, 0.625, 0.3176], ["As", 0.385, 0.875, 0.3176], ["As", 0.6151, 0.125, 0.3176], ["As", 0.885, 0.375, 0.3176], ["As", 0.6151, 0.625, 0.3176], ["As", 0.885, 0.875, 0.3176], ["Ga", 0.0, 0.0, 0.2722], ["In", 0.25, 0.25, 0.2722], ["Ga", 0.0, 0.5, 0.2722], ["In", 0.25, 0.75, 0.2722], ["Ga", 0.5, 0.0, 0.2722], ["In", 0.75, 0.25, 0.2722], ["Ga", 0.5, 0.5, 0.2722], ["In", 0.75, 0.75, 0.2722], ["As", 0.1151, 0.375, 0.2269], ["As", 0.385, 0.125, 0.2269], ["As", 0.1151, 0.875, 0.2269], ["As", 0.385, 0.625, 0.2269], ["As", 0.6151, 0.375, 0.2269], ["As", 0.885, 0.125, 0.2269], ["As", 0.6151, 0.875, 0.2269], ["As", 0.885, 0.625, 0.2269], ["Ga", 0.0, 0.25, 0.1815], ["In", 0.25, 0.0, 0.1815], ["Ga", 0.0, 0.75, 0.1815], ["In", 0.25, 0.5, 0.1815], ["Ga", 0.5, 0.25, 0.1815], ["In", 0.75, 0.0, 0.1815], ["Ga", 0.5, 0.75, 0.1815], ["In", 0.75, 0.5, 0.1815], ["As", 0.1151, 0.125, 0.1361], ["As", 0.385, 0.375, 0.1361], ["As", 0.1151, 0.625, 0.1361], ["As", 0.385, 0.875, 0.1361], ["As", 0.6151, 0.125, 0.1361], ["As", 0.885, 0.375, 0.1361], ["As", 0.6151, 0.625, 0.1361], ["As", 0.885, 0.875, 0.1361], ["Ga", 0.0019, 0.0029, 0.0903], ["In", 0.258, 0.2404, 0.0927], ["Ga", 0.0026, 0.497, 0.0931], ["In", 0.2562, 0.745, 0.0903], ["Ga", 0.5076, 0.9939, 0.0909], ["In", 0.7477, 0.2516, 0.0884], ["Ga", 0.5092, 0.5017, 0.088], ["In", 0.749, 0.7487, 0.0898], ["As", 0.1169, 0.3661, 0.052], ["As", 0.3955, 0.1214, 0.0471], ["As", 0.1227, 0.8777, 0.0449], ["As", 0.4025, 0.6357, 0.0418], ["As", 0.6305, 0.3823, 0.0365], ["As", 0.8876, 0.1261, 0.0423], ["As", 0.6293, 0.8836, 0.0436], ["As", 0.8857, 0.6131, 0.0469], ["Ga", 0.0078, 0.2506, 0.0002], ["In", 0.2907, 0.9686, 0.0015], ["Ga", 0.9809, 0.7607, 0.0082], ["In", 0.2679, 0.4812, 0.0147], ["Ga", 0.4877, 0.2671, 0.0], ["In", 0.7714, 0.9984, 0.9915], ["Ga", 0.5168, 0.7724, 0.993], ["In", 0.8123, 0.4696, 0.9902], ["O", 0.0518, 0.4099, 0.6299], ["O", 0.1681, 0.6917, 0.6217], ["O", 0.485, 0.4888, 0.6879], ["Hf", 0.9948, 0.4883, 0.6863], ["O", 0.0825, 0.2495, 0.7533], ["O", 0.8114, 0.5231, 0.573], ["O", 0.6487, 0.0006, 0.9429], ["O", 0.4437, 0.7087, 0.639], ["Mg", 0.7759, 0.2737, 0.8431], ["Hf", 0.4096, 0.4342, 0.5421], ["O", 0.0924, 0.5683, 0.5609], ["Mg", 0.293, 0.2241, 0.584], ["Mg", 0.6704, 0.5665, 0.8111], ["O", 0.7817, 0.8719, 0.8903], ["O", 0.5899, 0.1, 0.5794], ["Hf", 0.1072, 0.4215, 0.5259], ["O", 0.4027, 0.0676, 0.7066], ["O", 0.2155, 0.9248, 0.6539], ["Mg", 0.1259, 0.5367, 0.8449], ["Mg", 0.7681, 0.0604, 0.8958], ["O", 0.7277, 0.6308, 0.8634], ["Mg", 0.5011, 0.1216, 0.5272], ["O", 0.4739, 0.9774, 0.7987], ["O", 0.8033, 0.8598, 0.7156], ["Mg", 0.8402, 0.3536, 0.5428], ["O", 0.3538, 0.7511, 0.7983], ["Hf", 0.8059, 0.9593, 0.6696], ["Mg", 0.8036, 0.3971, 0.7661], ["Mg", 0.7575, 0.7907, 0.8365], ["Mg", 0.4025, 0.3224, 0.67], ["O", 0.5189, 0.918, 0.8813], ["Hf", 0.4901, 0.086, 0.6556], ["O", 0.4354, 0.1231, 0.8753], ["Hf", 0.9123, 0.622, 0.5328], ["O", 0.6137, 0.7343, 0.7997], ["Mg", 0.2343, 0.2968, 0.7614], ["O", 0.9681, 0.1186, 0.5953], ["O", 0.7824, 0.2955, 0.6034], ["O", 0.8559, 0.1948, 0.5124], ["O", 0.5303, 0.5211, 0.7719], ["O", 0.3005, 0.0545, 0.9433], ["O", 0.8923, 0.0314, 0.9373], ["O", 0.3355, 0.458, 0.6391], ["Mg", 0.3683, 0.8857, 0.5247], ["O", 0.1619, 0.1357, 0.8662], ["Mg", 0.7102, 0.2209, 0.6823], ["O", 0.2595, 0.7672, 0.5063], ["Mg", 0.2403, 0.0217, 0.7014], ["O", 0.7646, 0.6439, 0.5032], ["O", 0.6564, 0.0552, 0.676], ["O", 0.8587, 0.1376, 0.6677], ["O", 0.9481, 0.3715, 0.9719], ["O", 0.9546, 0.7325, 0.8775], ["O", 0.9979, 0.3204, 0.5613], ["O", 0.8598, 0.7653, 0.7895], ["Mg", 0.2673, 0.2182, 0.9507], ["O", 0.3532, 0.3405, 0.9846], ["O", 0.5529, 0.1897, 0.7884], ["Hf", 0.6376, 0.5116, 0.7142], ["O", 0.8392, 0.9053, 0.476], ["O", 0.0108, 0.0143, 0.5046], ["O", 0.097, 0.2132, 0.9543], ["Mg", 0.0189, 0.1177, 0.9053], ["Hf", 0.496, 0.5503, 0.6295], ["Hf", 0.4789, 0.0352, 0.9279], ["Mg", 0.7793, 0.0413, 0.508], ["O", 0.6781, 0.3417, 0.5282], ["O", 0.6986, 0.4008, 0.8164], ["O", 0.7413, 0.0159, 0.8228], ["O", 0.5039, 0.1969, 0.9496], ["Mg", 0.6357, 0.8432, 0.916], ["Hf", 0.572, 0.0766, 0.832], ["O", 0.4101, 0.0189, 0.4952], ["O", 0.9212, 0.0421, 0.7455], ["O", 0.3273, 0.3547, 0.7212], ["Hf", 0.7748, 0.65, 0.6156], ["O", 0.8607, 0.8432, 0.9835], ["O", 0.5178, 0.5255, 0.5048], ["O", 0.077, 0.8867, 0.5762], ["O", 0.8765, 0.2523, 0.791], ["Hf", 0.187, 0.5158, 0.6177], ["Hf", 0.8879, 0.5751, 0.8815], ["O", 0.3268, 0.6686, 0.7261], ["O", 0.1539, 0.5361, 0.6817], ["O", 0.0612, 0.7648, 0.7223], ["O", 0.2205, 0.5143, 0.9548], ["Mg", 0.1855, 0.0297, 0.8061], ["O", 0.2871, 0.1652, 0.7933], ["Mg", 0.4069, 0.8697, 0.8356], ["Hf", 0.0952, 0.0056, 0.6214], ["Mg", 0.3045, 0.8003, 0.6347], ["Mg", 0.9475, 0.8688, 0.7525], ["Mg", 0.4228, 0.1019, 0.7642], ["O", 0.4302, 0.3359, 0.8433], ["O", 0.712, 0.8353, 0.6338], ["Mg", 0.5405, 0.3547, 0.7992], ["O", 0.5301, 0.8572, 0.5452], ["O", 0.9467, 0.508, 0.8276], ["O", 0.5213, 0.4465, 0.917], ["Hf", 0.1061, 0.8044, 0.8512], ["O", 0.5452, 0.4328, 0.5854], ["O", 0.1041, 0.1142, 0.6758], ["O", 0.0214, 0.9581, 0.8131], ["Mg", 0.5295, 0.2879, 0.8938], ["O", 0.4997, 0.93, 0.6319], ["Hf", 0.1595, 0.7489, 0.5582], ["Mg", 0.7277, 0.7469, 0.7508], ["O", 0.1369, 0.2609, 0.5006], ["O", 0.4304, 0.8929, 0.9703], ["Mg", 0.1301, 0.6292, 0.9291], ["Mg", 0.3138, 0.5114, 0.7031], ["O", 0.3625, 0.1863, 0.6352], ["O", 0.0201, 0.7436, 0.5144], ["O", 0.968, 0.4759, 0.7474], ["O", 0.177, 0.3822, 0.8184], ["Hf", 0.8943, 0.0766, 0.8084], ["O", 0.5706, 0.2549, 0.648], ["Mg", 0.0183, 0.3616, 0.7926], ["Mg", 0.9431, 0.6217, 0.7798], ["O", 0.914, 0.6203, 0.6581], ["Hf", 0.6313, 0.9288, 0.5845], ["O", 0.1057, 0.695, 0.8004], ["Hf", 0.9865, 0.1716, 0.7137], ["Mg", 0.2215, 0.004, 0.8939], ["Mg", 0.6571, 0.5398, 0.5388], ["Mg", 0.4584, 0.7262, 0.5735], ["O", 0.2548, 0.3301, 0.906], ["O", 0.7563, 0.5718, 0.7552], ["O", 0.0404, 0.5076, 0.9003], ["O", 0.4428, 0.2606, 0.5527], ["O", 0.8966, 0.1532, 0.8649], ["Hf", 0.2795, 0.2632, 0.8488], ["O", 0.5892, 0.7115, 0.9482], ["O", 0.8782, 0.736, 0.5775], ["O", 0.1725, 0.1139, 0.5739], ["Hf", 0.9272, 0.8601, 0.9248], ["O", 0.94, 0.46, 0.5002], ["O", 0.1343, 0.5358, 0.4754], ["O", 0.6145, 0.6511, 0.5858], ["Hf", 0.0353, 0.1543, 0.5369], ["O", 0.9644, 0.9137, 0.6498], ["O", 0.0323, 0.7354, 0.9559], ["O", 0.5826, 0.7157, 0.717], ["O", 0.072, 0.9259, 0.9007], ["O", 0.2415, 0.39, 0.5648], ["Hf", 0.4774, 0.6825, 0.7652], ["O", 0.7006, 0.3577, 0.7191], ["O", 0.3127, 0.8202, 0.576], ["O", 0.779, 0.953, 0.5576], ["Hf", 0.2092, 0.7652, 0.7555], ["Mg", 0.5635, 0.8011, 0.6656], ["O", 0.9325, 0.3238, 0.6849], ["O", 0.6608, 0.1877, 0.8745], ["Mg", 0.0993, 0.3872, 0.9347], ["Mg", 0.0332, 0.7562, 0.6622], ["O", 0.245, 0.9091, 0.8463], ["O", 0.6266, 0.101, 0.4841], ["O", 0.3759, 0.5774, 0.5741], ["Hf", 0.937, 0.2673, 0.6236], ["O", 0.1873, 0.6773, 0.8764], ["Mg", 0.6303, 0.5696, 0.9167], ["O", 0.79, 0.5264, 0.931], ["O", 0.2172, 0.9344, 0.7533], ["Mg", 0.9302, 0.8776, 0.5431], ["Hf", 0.6151, 0.2756, 0.5868], ["O", 0.6699, 0.5607, 0.6558], ["Mg", 0.3622, 0.4418, 0.9308], ["O", 0.3537, 0.3954, 0.4812]]}, "structure_after_r2scan": {"lattice_angstrom": [[11.782, 0.0, 0.0], [0.0, 11.782, 0.0], [0.0, 0.0, 32.456]], "sites_fractional": [["Ga", 0.9669, 0.9781, 0.4515], ["In", 0.2576, 0.2709, 0.4511], ["Ga", 0.001, 0.4948, 0.4456], ["In", 0.19, 0.7017, 0.4555], ["Ga", 0.5132, 0.0223, 0.4513], ["In", 0.7249, 0.2564, 0.4702], ["Ga", 0.468, 0.4877, 0.4526], ["In", 0.7572, 0.7622, 0.4554], ["As", 0.1058, 0.3617, 0.4024], ["As", 0.3853, 0.1343, 0.407], ["As", 0.1034, 0.8654, 0.4101], ["As", 0.3697, 0.6293, 0.4103], ["As", 0.6099, 0.3731, 0.413], ["As", 0.871, 0.1352, 0.4122], ["As", 0.6051, 0.8686, 0.411], ["As", 0.8839, 0.6316, 0.4074], ["Ga", 0.9879, 0.2369, 0.3614], ["In", 0.246, 0.9958, 0.3654], ["Ga", 0.9985, 0.7493, 0.3606], ["In", 0.2471, 0.4975, 0.3628], ["Ga", 0.5023, 0.2534, 0.3621], ["In", 0.748, 0.9995, 0.3658], ["Ga", 0.4921, 0.7452, 0.3637], ["In", 0.7468, 0.4969, 0.3649], ["As", 0.1151, 0.125, 0.3176], ["As", 0.385, 0.375, 0.3176], ["As", 0.1151, 0.625, 0.3176], ["As", 0.385, 0.875, 0.3176], ["As", 0.6151, 0.125, 0.3176], ["As", 0.885, 0.375, 0.3176], ["As", 0.6151, 0.625, 0.3176], ["As", 0.885, 0.875, 0.3176], ["Ga", 0.0, 0.0, 0.2722], ["In", 0.25, 0.25, 0.2722], ["Ga", 0.0, 0.5, 0.2722], ["In", 0.25, 0.75, 0.2722], ["Ga", 0.5, 0.0, 0.2722], ["In", 0.75, 0.25, 0.2722], ["Ga", 0.5, 0.5, 0.2722], ["In", 0.75, 0.75, 0.2722], ["As", 0.1151, 0.375, 0.2269], ["As", 0.385, 0.125, 0.2269], ["As", 0.1151, 0.875, 0.2269], ["As", 0.385, 0.625, 0.2269], ["As", 0.6151, 0.375, 0.2269], ["As", 0.885, 0.125, 0.2269], ["As", 0.6151, 0.875, 0.2269], ["As", 0.885, 0.625, 0.2269], ["Ga", 0.0, 0.25, 0.1815], ["In", 0.25, 0.0, 0.1815], ["Ga", 0.0, 0.75, 0.1815], ["In", 0.25, 0.5, 0.1815], ["Ga", 0.5, 0.25, 0.1815], ["In", 0.75, 0.0, 0.1815], ["Ga", 0.5, 0.75, 0.1815], ["In", 0.75, 0.5, 0.1815], ["As", 0.1151, 0.125, 0.1361], ["As", 0.385, 0.375, 0.1361], ["As", 0.1151, 0.625, 0.1361], ["As", 0.385, 0.875, 0.1361], ["As", 0.6151, 0.125, 0.1361], ["As", 0.885, 0.375, 0.1361], ["As", 0.6151, 0.625, 0.1361], ["As", 0.885, 0.875, 0.1361], ["Ga", 0.0017, 0.0032, 0.0901], ["In", 0.2553, 0.243, 0.0924], ["Ga", 0.0003, 0.4993, 0.093], ["In", 0.2541, 0.7475, 0.0897], ["Ga", 0.5052, 0.9961, 0.0909], ["In", 0.747, 0.2528, 0.0883], ["Ga", 0.5083, 0.5032, 0.0876], ["In", 0.7469, 0.7508, 0.0895], ["As", 0.1139, 0.3694, 0.0518], ["As", 0.3933, 0.1236, 0.0469], ["As", 0.1195, 0.8789, 0.0439], ["As", 0.4034, 0.6398, 0.0417], ["As", 0.6288, 0.3851, 0.0367], ["As", 0.8873, 0.1274, 0.043], ["As", 0.6261, 0.8867, 0.0437], ["As", 0.8828, 0.615, 0.0467], ["Ga", 0.0042, 0.2547, 0.0006], ["In", 0.2873, 0.9725, 0.0012], ["Ga", 0.9738, 0.764, 0.0077], ["In", 0.2649, 0.4873, 0.0154], ["Ga", 0.4828, 0.272, 0.0006], ["In", 0.767, 0.0029, 0.9917], ["Ga", 0.5144, 0.7791, 0.992], ["In", 0.808, 0.4734, 0.9896], ["O", 0.0514, 0.4145, 0.6288], ["O", 0.1694, 0.6942, 0.6211], ["O", 0.4863, 0.488, 0.6877], ["Hf", 0.9949, 0.4917, 0.6857], ["O", 0.0774, 0.2517, 0.7547], ["O", 0.8138, 0.525, 0.5724], ["O", 0.6423, 0.0078, 0.9436], ["O", 0.4465, 0.7102, 0.6383], ["Mg", 0.7697, 0.2804, 0.8445], ["Hf", 0.4108, 0.4371, 0.5417], ["O", 0.0951, 0.5698, 0.5599], ["Mg", 0.2951, 0.2265, 0.5832], ["Mg", 0.668, 0.5745, 0.8114], ["O", 0.7778, 0.8834, 0.8897], ["O", 0.5912, 0.1028, 0.578], ["Hf", 0.1091, 0.4218, 0.5256], ["O", 0.4048, 0.0752, 0.7063], ["O", 0.2194, 0.9276, 0.6533], ["Mg", 0.1232, 0.5446, 0.845], ["Mg", 0.7629, 0.0675, 0.8966], ["O", 0.7253, 0.639, 0.8638], ["Mg", 0.502, 0.125, 0.5261], ["O", 0.4695, 0.9875, 0.7982], ["O", 0.8048, 0.865, 0.7147], ["Mg", 0.8418, 0.3562, 0.5425], ["O", 0.3515, 0.7591, 0.7979], ["Hf", 0.807, 0.9622, 0.6682], ["Mg", 0.7995, 0.4036, 0.7674], ["Mg", 0.7571, 0.7964, 0.8365], ["Mg", 0.3997, 0.3259, 0.6708], ["O", 0.515, 0.9312, 0.8805], ["Hf", 0.4928, 0.0898, 0.6552], ["O", 0.423, 0.1333, 0.8755], ["Hf", 0.9149, 0.6235, 0.5322], ["O", 0.6121, 0.7421, 0.7999], ["Mg", 0.2283, 0.3051, 0.7626], ["O", 0.972, 0.1207, 0.5947], ["O", 0.784, 0.2975, 0.6021], ["O", 0.8575, 0.1947, 0.5121], ["O", 0.5275, 0.5289, 0.7718], ["O", 0.2958, 0.0602, 0.9438], ["O", 0.8864, 0.038, 0.939], ["O", 0.3355, 0.462, 0.6391], ["Mg", 0.3696, 0.8877, 0.5241], ["O", 0.1554, 0.1457, 0.867], ["Mg", 0.7129, 0.2267, 0.6819], ["O", 0.2619, 0.7693, 0.5057], ["Mg", 0.2428, 0.0262, 0.7004], ["O", 0.7672, 0.6464, 0.5028], ["O", 0.6589, 0.0599, 0.6752], ["O", 0.8615, 0.1414, 0.6664], ["O", 0.9419, 0.3734, 0.9721], ["O", 0.9486, 0.7415, 0.8772], ["O", 0.0, 0.322, 0.5604], ["O", 0.8585, 0.7729, 0.7893], ["Mg", 0.2632, 0.2245, 0.9516], ["O", 0.3488, 0.3465, 0.986], ["O", 0.5451, 0.2021, 0.7893], ["Hf", 0.6369, 0.5182, 0.7143], ["O", 0.8401, 0.9078, 0.4757], ["O", 0.0149, 0.0145, 0.5044], ["O", 0.0939, 0.2182, 0.9552], ["Mg", 0.0135, 0.1244, 0.9061], ["Hf", 0.4974, 0.5517, 0.6294], ["Hf", 0.4731, 0.0445, 0.9276], ["Mg", 0.7787, 0.0424, 0.5078], ["O", 0.6799, 0.3451, 0.5272], ["O", 0.6931, 0.4087, 0.818], ["O", 0.7352, 0.0308, 0.8207], ["O", 0.4977, 0.2052, 0.9497], ["Mg", 0.6309, 0.8534, 0.9148], ["Hf", 0.5666, 0.0864, 0.8317], ["O", 0.4114, 0.021, 0.4945], ["O", 0.918, 0.0519, 0.7456], ["O", 0.3216, 0.3607, 0.7216], ["Hf", 0.7755, 0.6523, 0.6144], ["O", 0.8545, 0.8471, 0.9836], ["O", 0.5185, 0.5294, 0.5043], ["O", 0.0793, 0.8876, 0.5759], ["O", 0.8724, 0.2629, 0.7937], ["Hf", 0.1873, 0.5185, 0.6172], ["Hf", 0.8855, 0.5827, 0.8814], ["O", 0.3262, 0.677, 0.7251], ["O", 0.153, 0.541, 0.6813], ["O", 0.0605, 0.7722, 0.7218], ["O", 0.2175, 0.5226, 0.9558], ["Mg", 0.18, 0.039, 0.8054], ["O", 0.2836, 0.1739, 0.7942], ["Mg", 0.4008, 0.8802, 0.8347], ["Hf", 0.0991, 0.0075, 0.6206], ["Mg", 0.3058, 0.8005, 0.6346], ["Mg", 0.9463, 0.8775, 0.7525], ["Mg", 0.4182, 0.1125, 0.7641], ["O", 0.4262, 0.3492, 0.8458], ["O", 0.7135, 0.8375, 0.6329], ["Mg", 0.5338, 0.3665, 0.8007], ["O", 0.5318, 0.859, 0.5447], ["O", 0.9454, 0.5184, 0.8276], ["O", 0.5185, 0.4556, 0.9196], ["Hf", 0.1004, 0.8137, 0.8507], ["O", 0.5452, 0.4345, 0.585], ["O", 0.1077, 0.1166, 0.6752], ["O", 0.0164, 0.9661, 0.8132], ["Mg", 0.5255, 0.2992, 0.895], ["O", 0.5023, 0.934, 0.6316], ["Hf", 0.1626, 0.7505, 0.5578], ["Mg", 0.7268, 0.7545, 0.7507], ["O", 0.1396, 0.2618, 0.5001], ["O", 0.4265, 0.8986, 0.9701], ["Mg", 0.1278, 0.6373, 0.9292], ["Mg", 0.3135, 0.5176, 0.7028], ["O", 0.3659, 0.1909, 0.6344], ["O", 0.0235, 0.7444, 0.5127], ["O", 0.968, 0.4814, 0.7469], ["O", 0.1739, 0.3897, 0.8189], ["Hf", 0.8901, 0.0872, 0.8084], ["O", 0.5743, 0.2581, 0.6471], ["Mg", 0.015, 0.3686, 0.7931], ["Mg", 0.9405, 0.6287, 0.7786], ["O", 0.9128, 0.6232, 0.6578], ["Hf", 0.6317, 0.9318, 0.5839], ["O", 0.1036, 0.7065, 0.7998], ["Hf", 0.9894, 0.1747, 0.7123], ["Mg", 0.2166, 0.0136, 0.8935], ["Mg", 0.6595, 0.5411, 0.5376], ["Mg", 0.4606, 0.7265, 0.5727], ["O", 0.2507, 0.3371, 0.9073], ["O", 0.7555, 0.578, 0.7562], ["O", 0.0367, 0.5154, 0.9011], ["O", 0.4443, 0.2633, 0.5515], ["O", 0.8894, 0.1585, 0.8662], ["Hf", 0.2779, 0.2691, 0.85], ["O", 0.5876, 0.721, 0.9472], ["O", 0.8823, 0.7376, 0.5768], ["O", 0.176, 0.1145, 0.5731], ["Hf", 0.9232, 0.8681, 0.9249], ["O", 0.9401, 0.4604, 0.4996], ["O", 0.1349, 0.5359, 0.4748], ["O", 0.6164, 0.6514, 0.5847], ["Hf", 0.0376, 0.1557, 0.5365], ["O", 0.9663, 0.9182, 0.649], ["O", 0.0271, 0.7417, 0.9556], ["O", 0.5825, 0.721, 0.717], ["O", 0.067, 0.9351, 0.9014], ["O", 0.2429, 0.3914, 0.5646], ["Hf", 0.4762, 0.6909, 0.7653], ["O", 0.7028, 0.365, 0.7186], ["O", 0.3149, 0.8214, 0.5757], ["O", 0.7806, 0.9546, 0.5576], ["Hf", 0.2082, 0.7733, 0.7547], ["Mg", 0.5653, 0.8029, 0.665], ["O", 0.9365, 0.3263, 0.6842], ["O", 0.653, 0.1942, 0.8759], ["Mg", 0.0963, 0.3943, 0.9353], ["Mg", 0.0319, 0.7594, 0.6617], ["O", 0.2394, 0.9183, 0.846], ["O", 0.6274, 0.103, 0.4833], ["O", 0.3752, 0.5793, 0.5736], ["Hf", 0.9384, 0.2694, 0.6227], ["O", 0.1818, 0.6869, 0.8763], ["Mg", 0.6289, 0.5777, 0.9167], ["O", 0.7878, 0.531, 0.9307], ["O", 0.2153, 0.9427, 0.7529], ["Mg", 0.9329, 0.8791, 0.5427], ["Hf", 0.6159, 0.2777, 0.5863], ["O", 0.6694, 0.57, 0.6563], ["Mg", 0.3582, 0.4492, 0.9314], ["O", 0.3551, 0.3978, 0.4803]]}, "definitions": "The barrier for holes is the channel's valence edge less the insulator's, and that for electrons is the insulator's conduction edge less the channel's. By our own rule, the glass's valence edge passes over one filled level for every 20 anions, which in oxides usually puts it 0.2 to 0.7 eV under the highest, and with nitrogen can put it further. Its conduction edge passes over up to as many empty levels that are spread over fewer than ten atoms.", "run_times": ["r²SCAN and HSE06 on the channel's crystal in our DFT code (8 atoms): 279 s on 16 vCPUs (AMD EPYC).", "melt, quench and vibrations of the glass with PET-MAD, 6 runs (113 atoms): 3,678 to 3,972 s each on 4 vCPUs (AMD EPYC).", "r²SCAN relaxation of the glass in our DFT code, 6 runs (113 atoms): 161 to 482 s each on 16 vCPUs (AMD EPYC, Intel Xeon).", "levels of the glass in our DFT code, once with HSE06 and twice with dielectric-dependent PBE0, 6 runs (113 atoms): 420 to 601 s each on 16 vCPUs (AMD EPYC).", "melt and quench of the insulator on the channel with PET-MAD, 10 runs (256 atoms): 572 to 1,459 s each on 16 vCPUs (AMD EPYC, Intel Xeon).", "r²SCAN relaxation of the stack in our DFT code, 10 runs (256 atoms): 349 to 1,620 s each on 16 vCPUs (AMD EPYC)."]}